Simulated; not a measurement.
{"reaction": "[ZnMeEt]2 → 2 ZnMeEt", "what": "Splitting the dimer of ethyl(methyl)zinc, in the gas", "ligands": {"Me": "methyl", "Et": "ethyl"}, "about": "Each species is calculated as one uncharged molecule in vacuum, in its lowest form found, whatever its form in a real solid, liquid or vapour. Molecules are chosen to fill series, and some have never been made.", "series": ["Splitting the dimer of ZnEtZ, in the gas", "Splitting the dimer of ZnMeZ, in the gas"], "method": {"program": "The DFT code, in Gaussian basis sets, with all electrons and scalar relativity (X2C).", "structures": "Shapes, conformers and spins were searched with the learned potential OrbMol-v2. The lowest few of each spin were then relaxed in PBE0-D3(BJ), which also gave the harmonic vibrations. That used x2c-TZVPPall on C and H, and the energies' basis on other atoms.", "energies": "Single points on those structures, each with a search for lower electronic states, in x2c-TZVPPall (quadruple zeta from K on) with added diffuse functions, and with no counterpoise correction. Open shells are unrestricted, and so is a singlet where that lowers it. Each species has the spin that is lowest in ωB97M-V, which is the main method. ωB97M(2) is a double hybrid.", "CCSD(T)": "On restricted Hartree–Fock orbitals, in x2c-TZVPPall, plus MP2's change on going to x2c-QZVPPall with added diffuse functions. Hf to Hg instead have cc-pwCVTZ-PP and cc-pwCVQZ-PP, with core potentials. The valence is correlated, with any shells just under it, and the rest is frozen. It isn't extrapolated to a complete basis.", "thermal_terms": "An ideal gas at 1 bar, of rigid rotors with PBE0-D3(BJ)'s unscaled harmonic vibrations. The entropy of modes under about 100 cm⁻¹ is damped by Grimme's formula. Only one conformer counts, so entropies and free energies of floppy molecules are rough. All the methods share these terms, and the spin–orbit shift.", "charges_and_bond_orders": "Intrinsic charges and spin populations come from the DFT code's own form of intrinsic atomic orbitals, and bond orders are Wiberg–Mayer indices in similar orbitals.", "spin_orbit_coupling": "Only degenerate radicals' first-order lowering is counted, from their PBE0 orbitals, or for a free atom from the DFT code's built-in PBE atom."}, "check_against_measurements": "This reaction counts as unchecked, as the check had too few cases like it. On 20 measured enthalpies of splitting dimers (halides of Li, Na, K, Al, Ga, In, Sn and Fe, and Al2Me6), ωB97M-V is off by a mean of 5 kJ/mol (3.1%), and passes the marks that were set beforehand.", "check_of_the_search": "Of 139 random reactions that were searched again, with 2.5 times the effort and other random starts, 0 of 263 species and 2 of 32 saddles came out over 4 kJ/mol lower. The largest fall in a barrier was 41 kJ/mol (13%). The reaction enthalpies moved by a mean of 0.1 kJ/mol (0.04%). That leaves out 1 whose repeat hadn't ended.", "products_less_reactants": {"enthalpy_at_298_K_kJ_per_mol": {"ωB97M-V": 19.2, "PBE0-D3(BJ)": 19.1, "r²SCAN-D4": 23.8, "ωB97M(2)": 20.8, "CCSD(T)": 25.4}, "agreement": "The 5 values agree on its sign. They span 6 kJ/mol, or 33% of ωB97M-V's.", "its_parts_kJ_per_mol": {"ωB97M-V electronic energy": 24.3, "spin–orbit shift": 0.0, "PBE0-D3(BJ) zero-point energy": -3.2, "heating to 298 K": -1.9}, "PBE0-D3(BJ)_entropy_at_298_K_J_per_mol_K": 172, "ωB97M-V_Gibbs_energy_at_1_bar_kJ_per_mol": {"298 K": -32, "500 K": -71, "700 K": -109}, "D3(BJ)_dispersion's_part_of_PBE0's_value_kJ_per_mol": 22.1}, "ceilings_on_the_rate": {"method": "A rough ceiling, as no path was searched: the equilibrium constant, times the rate at which the two products would rejoin if every collision of hard spheres 5 Å across did so, and at most kT/h. A barrier to rejoining, a change of spin or the need to line up makes the real rate lower, perhaps by powers of ten. It's the forward rate alone, in the high-pressure limit, so a small molecule at a reactor's pressure can be far slower, and a surface far faster. The rates aren't checked against measurements, and an error of 10 kJ/mol changes one 8-fold at 300 °C. The methods share their entropies, whose error can be tenfold too, and isn't in the spread.", "200 °C": "In every method it's at the cap that kT/h sets, 10^13.0 per s, so the energies don't limit it.", "300 °C": "In every method it's at the cap that kT/h sets, 10^13.1 per s, so the energies don't limit it.", "400 °C": "In every method it's at the cap that kT/h sets, 10^13.1 per s, so the energies don't limit it."}, "species": [{"species": "[ZnMeEt]2", "name": "ethyl(methyl)zinc dimer", "formula": "C6H16Zn2", "spin": "singlet", "starts_relaxed": {"by the learned potential": 64, "by DFT, until clearly higher": 5}, "in_PBE0-D3(BJ)": {"bonds_to_the_centre": [{"ligand": "Me", "count": 2, "distances_Å": {"Zn–C": 1.933}, "bond_order": 0.54, "relaxed_force_constant_N_per_m": 221, "ligand's_intrinsic_charge_e": -0.59}, {"ligand": "Et", "count": 2, "distances_Å": {"Zn–C": 1.942}, "bond_order": 0.55, "relaxed_force_constant_N_per_m": 214, "ligand's_intrinsic_charge_e": -0.57}], "angles_degrees": {"C–Zn–C": [178]}, "distance_between_the_centres_Å": 3.055, "bond_order_between_the_centres": 0.0, "centre's_charge_e": {"intrinsic": 1.15, "Bader": 0.8}, "dipole_moment_D": 0.11, "highest_filled_level_eV": -6.89, "orbital_gap_eV": 6.39, "zero_point_energy_kJ_per_mol": 525.8, "entropy_at_298_K_J_per_mol_K": 524, "strongest_harmonic_infrared_bands_[cm⁻¹,km/mol]": [[597, 73], [651, 87], [3025, 133], [3083, 93], [3102, 66]], "atoms_Å": "Zn 0.000 0.000 0.000; C -1.160 -1.250 0.910; H -2.137 -0.800 1.105; H -0.747 -1.565 1.872; H -1.316 -2.146 0.305; C 2.630 1.087 -0.845; C 1.118 1.285 -0.934; H 2.986 1.116 0.189; H 2.941 0.128 -1.266; H 3.177 1.864 -1.388; H 0.807 1.283 -1.984; H 0.852 2.277 -0.552; Zn 2.289 -1.680 1.128; C 2.017 -2.786 -0.433; H 2.897 -3.405 -0.628; H 1.834 -2.189 -1.331; H 1.162 -3.451 -0.294; C 1.636 0.557 2.961; C 2.603 -0.597 2.709; H 1.628 1.273 2.134; H 0.609 0.207 3.092; H 1.897 1.122 3.861; H 2.607 -1.271 3.573; H 3.627 -0.212 2.634"}}, {"species": "ZnMeEt", "name": "ethyl(methyl)zinc", "formula": "C3H8Zn", "spin": "singlet", "starts_relaxed": {"by the learned potential": 24, "by DFT, until clearly higher": 1}, "in_PBE0-D3(BJ)": {"bonds_to_the_centre": [{"ligand": "Me", "count": 1, "distances_Å": {"Zn–C": 1.928}, "bond_order": 0.55, "relaxed_force_constant_N_per_m": 227, "ligand's_intrinsic_charge_e": -0.59}, {"ligand": "Et", "count": 1, "distances_Å": {"Zn–C": 1.939}, "bond_order": 0.55, "relaxed_force_constant_N_per_m": 219, "ligand's_intrinsic_charge_e": -0.57}], "angles_degrees": {"C–Zn–C": [180]}, "centre's_charge_e": {"intrinsic": 1.16, "Bader": 0.81}, "dipole_moment_D": 0.12, "highest_filled_level_eV": -6.81, "orbital_gap_eV": 6.48, "zero_point_energy_kJ_per_mol": 261.3, "entropy_at_298_K_J_per_mol_K": 348, "strongest_harmonic_infrared_bands_[cm⁻¹,km/mol]": [[601, 48], [686, 39], [3026, 85], [3085, 35], [3104, 42]], "atoms_Å": "Zn 0.000 0.000 0.000; C -1.361 -1.353 0.184; H -1.500 -1.903 -0.750; H -2.324 -0.915 0.457; H -1.094 -2.077 0.958; C 2.193 1.277 -1.477; C 1.375 1.355 -0.188; H 2.953 2.063 -1.528; H 2.716 0.322 -1.571; H 1.565 1.383 -2.365; H 0.898 2.337 -0.108; H 2.040 1.283 0.680"}}], "notes_on_the_results": {"remarks": ["The lowest dimer found is a loose pair, with no bonded bridge."]}, "run_times": ["search over shapes, conformers and spins, with the learned potential OrbMol-v2, 2 runs (12 to 24 atoms): 44 to 519 s each on 4 vCPUs (AMD EPYC).", "PBE0-D3(BJ) relaxations and vibrations, in the DFT code (24 atoms): 698 s on 8 vCPUs (AMD EPYC).", "single points in four functionals, with PBE0's charges and bond orders, in the DFT code (24 atoms): 189 s on 8 vCPUs (AMD EPYC).", "PBE0-D3(BJ) relaxations and vibrations, in the DFT code (12 atoms): 94 s on 4 vCPUs (AMD EPYC).", "single points in four functionals, with PBE0's charges and bond orders, in the DFT code (12 atoms): 79 s on 4 vCPUs (AMD EPYC).", "CCSD(T) in a triple-zeta basis, and MP2 in a quadruple-zeta one, in the DFT code (24 atoms): 39 s on one H100.", "CCSD(T) in a triple-zeta basis, and MP2 in a quadruple-zeta one, in the DFT code (12 atoms): 45 s on 16 vCPUs (AMD EPYC)."]}